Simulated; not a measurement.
{"formula": "P2Te2O9", "space_group": "Cc", "property": "band gap under pressure", "method": {"name": "r²SCAN, from cells of slightly less and more volume with the shape and atoms relaxed, at 0 K", "program": "dft", "known_error": "In our tests of r²SCAN on nine mostly stiff crystals without moments, the gap's dE/d ln V was on average 1.0 eV from the measured one and its dE/dP 7 meV per GPa, though a soft crystal's error per GPa can be many times that."}, "notes": ["The slopes leave out spin–orbit coupling, which can change them.", "The remaining notes are on the crystal's structure and ground state.", "The gap in r²SCAN is typically 20 to 30% too narrow, by our tests.", "With spin–orbit coupling a gap in r²SCAN is usually too narrow, so it needn't be nearer the real one than the gap without."], "values": {"gap_slope_with_pressure_meV_per_GPa": 82.3, "gap_slope_with_log_volume_eV": -4.65, "least_direct_gap_slope_with_log_volume_eV": -4.4, "hydrostatic_bulk_modulus_GPa": 56.5}, "structure": {"cell": {"a": 5.373, "b": 13.675, "c": 9.606, "beta": 103.4}, "sites": [["P", "4a", 0, 0.0971, 0], ["P", "4a", 0.0588, 0.1832, 0.5913], ["Te", "4a", 0.0252, 0.4697, 0.0574], ["Te", "4a", 0.256, 0.2104, 0.2947], ["O", "4a", 0.0051, 0.2039, 0.9519], ["O", "4a", 0.0103, 0.1909, 0.4268], ["O", "4a", 0.0411, 0.2831, 0.6618], ["O", "4a", 0.0736, 0.0934, 0.1651], ["O", "4a", 0.1932, 0.0352, 0.9415], ["O", "4a", 0.2297, 0.4455, 0.4416], ["O", "4a", 0.3296, 0.1407, 0.6469], ["O", "4a", 0.3566, 0.3842, 0.1314], ["O", "4a", 0.4754, 0.1082, 0.3872]], "relaxed_in": "r²SCAN", "starting_structure": "a measured one from the Crystallography Open Database"}, "ground_state": {"method": "r²SCAN", "program": "dft", "energy_above_hull_meV_per_atom": 0, "band_gap_eV": 4.22, "band_gap_with_spin_orbit_eV": 4.08, "magnetic_order": "none"}, "notes_on_the_results": {"notes": ["With 2% less and more volume (steps of 0.02 in ln V), and the shape and atoms relaxed, the pressure changes by +1.18 and −1.08 GPa, which is a bulk modulus of 56.5 GPa. Each 1% of volume changes a by 0.19%, b by 0.26% and c by 0.50%, and the angles too.", "The r²SCAN gap changes by +92 meV when squeezed and by −94 meV when stretched, so dE/d ln V is −4.65 eV and dE/dP is 82.3 meV per GPa.", "The least direct gap changes by +87 meV when squeezed and by −90 meV when stretched, so its dE/d ln V is −4.40 eV and its dE/dP is 77.9 meV per GPa."]}, "run_times": {"this_property": ["r²SCAN relaxation in a fixed cell, 7 runs (26 atoms, 120 k-points): from 37 s to 77 s (both of those: 4 steps) on 16 vCPUs, summing to 6.5 min.", "r²SCAN single point with band energies, 3 runs (26 atoms, bands at 61 k-points): from 18 s to 19 s (both of those: 30 k-points) on 16 vCPUs (AMD EPYC), summing to 56 s.", "Together these used 2.0 vCPU-hours."]}}